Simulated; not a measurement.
{"formula": "Sr6BiSe4", "space_group": "Cmcm", "property": "Bader charges", "method": {"name": "r²SCAN+rVV10, with Bader's analysis of the density", "program": "our DFT code", "known_error": "In our tests on over 100 crystals, our DFT code's and VASP's mean charges of an element differed by 0.01 e in the median, and by about 0.3 e at most, in perchlorates, where our DFT code's match a calculation with all the electrons."}, "notes": ["Sites are numbered by element in the order of the structure's list, and are given only where an element's atoms differ by 0.05 e or more.", "A Bader charge is not an oxidation state: in a salt it's usually smaller, and in an alloy it also counts how the atoms share the space.", "Our own script averages the atoms' charges, and gives any maximum of the density on a bond between two like atoms of a non-metal or metalloid to those atoms.", "Electrons between the atoms, as in an electride, count as an atom's unless the density has a maximum there.", "The values leave out spin–orbit coupling.", "The remaining notes are on the crystal's structure and ground state.", "r²SCAN+rVV10 can give a metal moments that are too large, or that the real one lacks, and can choose the wrong order."], "caution": "The crystal's structure or ground state is in some doubt; see the notes after the results.", "values": {"mean_charges_e": {"Sr": 1.42, "Bi": -2.04, "Se": -1.53}, "charges_of_unlike_sites_e": {"Sr1": 1.5, "Sr2": 1.32, "Sr3": 1.5, "Sr4": 1.35}, "mean_basin_volumes_Å3": {"Sr": 21.6, "Bi": 62.8, "Se": 41.9}, "electrons_outside_the_atoms_per_formula_unit": 0.32}, "structure": {"cell": {"a": 4.515, "b": 14.52, "c": 22.371}, "sites": [["Sr", "4a", 0, 0, 0], ["Sr", "4c", 0, 0.1673, 0.25], ["Sr", "8f", 0, 0.2713, 0.5861], ["Sr", "8f", 0, 0.4574, 0.1648], ["Bi", "4c", 0, 0.8381, 0.25], ["Se", "8f", 0, 0.0929, 0.122], ["Se", "8f", 0, 0.3624, 0.0419]], "relaxed_in": "r²SCAN+rVV10", "starting_structure": "a calculated one from the Alexandria database"}, "ground_state": {"method": "r²SCAN+rVV10", "program": "our DFT code", "energy_above_hull_meV_per_atom": 44, "magnetic_order": "ferromagnetic", "kind_of_order_is_decided_in_this_method": false}, "notes_on_the_results": {"notes": ["The density has maxima away from the nuclei, whose 0.32 electrons per formula unit belong to no atom.", "The remaining notes are on the crystal's structure and ground state.", "The magnetic order is undecided, since a rougher run with opposed spins, which are slight within the atomic spheres, ended near or below parallel spins and wasn't followed up.", "The ground state's bands, in r²SCAN+rVV10, touch or overlap only slightly, and that functional can close a real gap."]}, "run_times": {"this_property": ["Our DFT code, r²SCAN+rVV10 single point with Bader charges (22 atoms, 160 k-points, spin-polarised): 5.6 min on 16 vCPUs (Intel Xeon)."]}}